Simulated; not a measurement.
{"material": "amorphous Mg₃₈Al₃₁Si₃₁ oxide", "nominal_atomic_percent": {"Al": 12.58, "Mg": 15.42, "O": 59.43, "Si": 12.58}, "how_its_cells_were_made": "The learned potential PET-MAD-S 1.6 cooled 6 melts of about 97 atoms (starting temperature 3800 to 4300 K) at 84 to 96 K/ps, with its pressure corrected to DFT's, to 45% of their starting temperature, and then to 300 K in a few ps. VASP, in r²SCAN+rVV10 without spin, then relaxed each glass's atoms and volume at 0 K. Springs kept the hot anions from pairing. So fast a quench leaves more disorder than a real glass has, and the composition may really crystallise or unmix.", "cell": "Number 2 of 6. One cell's values scatter about the glass's.", "atoms_in_the_cell": {"Al": 12, "Mg": 15, "O": 59, "Si": 13}, "structure": {"method": "A learned potential's quench, last relaxed in r²SCAN+rVV10 by our DFT code.", "cubic_cell_side_angstrom": 10.568, "positions_angstrom": {"Al": [[4.98, 5.41, 8.11], [6.99, 2.79, 8.04], [5.51, 7.52, 5.85], [0.87, 7.18, 10.49], [8.98, 8.4, 8.83], [8.46, 2.09, 5.84], [3.64, 10.14, 3.32], [4.3, 1.33, 0.89], [6.0, 8.02, 2.58], [5.2, 3.34, 9.92], [10.16, 4.74, 4.84], [6.09, 4.36, 5.41]], "Mg": [[8.29, 7.19, 5.92], [0.39, 9.36, 5.62], [2.59, 6.75, 6.26], [7.92, 9.85, 6.07], [3.22, 4.42, 1.04], [3.61, 7.36, 1.24], [6.81, 10.41, 9.62], [1.67, 1.45, 7.29], [5.81, 3.04, 2.9], [0.67, 2.78, 10.14], [3.19, 3.57, 5.78], [10.2, 9.98, 0.58], [5.4, 1.26, 5.16], [8.7, 8.62, 3.25], [8.29, 2.39, 0.56]], "O": [[3.12, 5.74, 2.4], [1.83, 3.78, 9.03], [0.35, 1.25, 8.7], [4.81, 3.03, 1.19], [8.75, 5.77, 4.55], [6.92, 2.91, 9.86], [3.24, 5.68, 7.74], [4.38, 8.83, 2.42], [9.6, 3.04, 4.79], [6.59, 4.7, 3.7], [0.89, 7.6, 6.55], [10.54, 5.15, 6.48], [1.27, 7.18, 3.6], [10.27, 9.11, 2.33], [1.92, 3.06, 1.24], [7.47, 8.49, 9.79], [4.13, 10.15, 7.92], [10.37, 6.17, 0.85], [4.13, 4.73, 9.86], [3.88, 8.14, 6.31], [10.37, 8.51, 9.87], [2.95, 0.75, 1.88], [7.11, 9.56, 2.56], [5.69, 7.28, 0.9], [5.76, 0.29, 0.69], [1.95, 9.59, 3.65], [1.49, 2.62, 5.73], [3.64, 1.96, 7.08], [5.8, 7.44, 4.19], [7.38, 1.76, 2.19], [0.92, 1.63, 3.38], [7.33, 3.46, 6.31], [5.17, 0.88, 3.09], [7.29, 0.92, 5.31], [7.91, 5.96, 10.42], [10.1, 0.82, 5.61], [0.42, 1.11, 0.86], [4.15, 1.7, 9.69], [9.56, 3.75, 10.5], [5.46, 3.71, 8.09], [2.47, 6.28, 10.43], [8.61, 1.96, 7.7], [6.13, 1.11, 8.07], [5.86, 6.64, 8.91], [1.79, 8.27, 1.18], [5.56, 5.76, 6.36], [6.84, 8.34, 6.58], [8.99, 9.93, 7.86], [9.16, 7.04, 7.72], [0.77, 4.68, 3.58], [7.68, 7.08, 2.57], [2.8, 5.37, 4.98], [8.67, 0.62, 10.05], [4.1, 10.39, 5.11], [1.91, 10.15, 6.58], [9.17, 8.71, 5.09], [4.93, 3.15, 4.83], [0.87, 6.19, 8.78], [8.51, 4.65, 2.05]], "Si": [[1.52, 1.65, 1.89], [1.19, 8.53, 2.68], [6.48, 0.42, 2.19], [2.02, 5.7, 3.58], [2.43, 5.25, 9.11], [9.39, 0.81, 8.56], [9.15, 5.17, 0.6], [0.09, 6.47, 7.38], [0.34, 1.98, 4.81], [6.7, 7.05, 10.2], [4.49, 1.15, 8.16], [7.84, 5.6, 3.18], [3.45, 9.71, 6.47]]}}, "density": {"method": "The volume that VASP's r²SCAN+rVV10 gave after the learned potential's quench.", "known_error": "It was 4% from the measured density (root mean square) in 45 oxide glasses and dense films.", "g_per_cm3": 2.81}, "thermal_conductivity": {"method": "Calculated by the harmonic theory of Allen and Feldman, in r²SCAN+rVV10 without spin, by our plane-wave PAW DFT code. That relaxed the cell's atoms again at its volume, to 0.003 eV/Å, and found its force constants by perturbation theory, at 500 eV and Γ. They were interpolated to 4×4×4 wavevectors, with the long-ranged forces of the Born charges. A mode's diffusivity sums its couplings to the others by the heat flux, and we gave that sum's delta function a Gaussian's standard deviation of 1.5 meV, which is four spacings of the lower half of the modes. The modes have Bose–Einstein statistics, and the structure is frozen at every temperature. Anharmonicity, the long free paths of sound waves, any electrons' heat and a film's interfaces are left out.", "known_error": "It usually reads low, and it failed its check on films. For about 55 bulk oxide glasses at room temperature, it gave a median 0.8 of the measured value, and 0.65 to 1.1 for eight in ten. About a quarter of those were measured as diffusivities, which we multiplied by our own heat capacities. For 19 oxide and nitride films the median was 0.8 too, but that range was 0.5 to 1.6, and it predicted the changes between one laboratory's films no better than assuming none. In–Zn and In–Ga–Zn oxides read 0.45 to 0.75, and no oxide of Hf or Zr could be checked. Other temperatures are nearly unchecked, and the cold values can be much lower still, as Si₃N₄'s was at 100 K.", "at_300_k_w_per_m_k": 1.19, "along_x_y_and_z_at_300_k_w_per_m_k": [1.28, 1.13, 1.17], "by_temperature_w_per_m_k": {"100 K": 0.526, "150 K": 0.783, "200 K": 0.968, "250 K": 1.1, "300 K": 1.19, "400 K": 1.31, "500 K": 1.38, "600 K": 1.43}}, "dielectric_response": {"method": "Perturbation theory in r²SCAN+rVV10 by our DFT code, on a shifted 2×2×2 mesh, with the ions' part from the harmonic modes at Γ. One soft mode can dominate that part in a cell.", "known_error": "These weren't themselves checked against measurements. In 356 oxide cells both constants were a median 2% above those of a method in VASP, whose static constant erred by about 25% against measured oxides. That one was 1.6 to 1.8 times too high for five of nine films with much La or Zr, and only 0.4 to 0.6 of the four highest measured constants, those of Nb₂O₅, SrTa₂O₆, LaLuO₃ and a bismuth borate.", "electronic_dielectric_constant": 2.58, "static_dielectric_constant": 8.87, "mean_born_charges_e": {"Al": 2.69, "Mg": 2.01, "O": -1.74, "Si": 3.08}}, "run_times": ["r²SCAN+rVV10 relaxation, perturbation theory with a field and Allen–Feldman sums in our DFT code (99 atoms): 353 s on 16 vCPUs (AMD EPYC)."]}